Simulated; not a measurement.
{"formula": "Sc2ZrSe4", "space_group": "C2/m", "property": "plasma frequency and Fermi velocity", "method": {"name": "r²SCAN", "program": "The DFT code and BoltzTraP2 26.3.1", "known_error": "In our tests on 28 metals, its plasma frequencies missed the measured ones by 13% in the median and were mostly too high, most of all in the magnets Fe and FeSn, at 1.7 and 2.6 times the measured."}, "notes": ["BoltzTraP2 interpolated the bands from 352 irreducible k-points. The sums over the Fermi surface are at 300 K, without spin–orbit coupling. The plasma frequency is Drude's, unscreened. All electrons are taken to have one mean free path λ, which isn't calculated. Correlations that make electrons heavier are left out."], "caution": "Some of these results are doubtful; see the notes after them.", "values": {"plasma_frequency_eV": 1.15, "rms_fermi_velocity_1e5_m_per_s": 2.77, "resistivity_times_mean_free_path_1e-16_ohm_m2": 105, "lowest_plasma_frequency_eV": 1.06, "highest_plasma_frequency_eV": 1.29, "resistivity_times_mean_free_path_along_best_axis_1e-16_ohm_m2": 84.9, "resistivity_times_mean_free_path_along_worst_axis_1e-16_ohm_m2": 120}, "structure": {"cell": {"a": 14.167, "b": 3.863, "c": 6.786, "beta": 118.3}, "sites": [["Sc", "4i", 0.254, 0, 0.2364], ["Zr", "2a", 0, 0, 0], ["Se", "4i", 0.122, 0, 0.7913], ["Se", "4i", 0.371, 0, 0.7061]], "relaxed_in": "r²SCAN", "starting_structure": "a calculated one from the Alexandria database"}, "ground_state": {"method": "r²SCAN", "program": "dft", "energy_above_hull_meV_per_atom": 60, "magnetic_order": "none"}, "notes_on_the_results": {"notes": ["The plasma frequency is 1.29 eV at 17° from the normal to the bc plane, 1.10 along b and 1.06 at 17° from c, with a root mean square of 1.15. On their own k-mesh, these sums have 0.16 states per eV and atom at the Fermi level.", "The resistivity times λ is 84.9 × 10⁻¹⁶ Ω m² at 20° from the normal to the bc plane, 119 at 20° from c and 120 along b, with a harmonic mean of 105.", "In this method it has few carriers, whose number rests on a slight overlap of the bands, so these figures are only rough."]}, "run_times": {"this_property": ["r²SCAN single point with band energies, 3 runs (7 atoms, 288 k-points): from 9 s (bands at 137 k-points) to 11 s (bands at 320 k-points) on 16 vCPUs (AMD EPYC), summing to 31 s.", "BoltzTraP2, band interpolation and Boltzmann transport, 2 runs (7 atoms, 4 bands): 3 s (352 irreducible k-points) and 4 s (137 irreducible k-points) on 4 vCPUs (Intel Xeon).", "Together these used 8.7 vCPU-minutes."]}}